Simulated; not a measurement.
{"formula": "PbMn2I8", "space_group": "C2/m", "property": "orbital make-up of the electronic states", "method": {"name": "r²SCAN+U+rVV10 (U = 1.7 eV on Mn), with Löwdin's projections of the states", "program": "our DFT code", "known_error": "In our tests on eleven compounds of Cr to Ni, VASP's U, which acts on other orbitals than our DFT code's, gave the d states 1 to 9 points more of the valence edge, in one made the lowest empty state another band's, and moved the d states' centre up by up to 0.4 eV and the anion's p down by up to 0.6 in the five where those were compared, while another choice of orbitals often changes a share by 10 to 60% of itself."}, "notes": ["Our DFT code projects the states on free atoms' orbitals, made orthogonal by Löwdin's method, and our own script averages over energy, so counts and shares are approximate.", "A shell's centre is the mean energy of the middle 80% of its filled states, over all its element's atoms, and its marks are the means around their 10% and 90% points. Its count includes its share of the bonds, so a formally empty shell has one too.", "Energies are from the valence-band top, and states are counted down to −12 eV, or −17 for Pb 6s, Pb 6p and I 5p. A shell may have gaps between its marks, so its centre is a mean and needn't be a level. Weight in a distant band can pull a mark far out, and the centre too.", "The U lowers the filled states of the shell that it acts on and raises the empty ones, so these figures depend on its size.", "The shares of the highest filled and the lowest empty state are means over any states that are degenerate with them. Those within 0.3 eV can differ, since a flatter band nearby can outweigh that state.", "The rest of the states lies in shells that aren't named, such as most elements' outer s, or in no orbital, as between the atoms. Most metals' empty p shells aren't projected on, so their neighbours' counts and shares take in part of that weight.", "These states are calculated without spin–orbit coupling, which would split I 5p and Pb 6p.", "The remaining notes are on the crystal's structure and ground state.", "In our tests on five chlorides and bromides, the gap in r²SCAN with a U was up to 1.5 eV too narrow.", "r²SCAN+U+rVV10 can choose the wrong magnetic order, or give one to a crystal that really has none."], "caution": "The crystal's structure or ground state is in some doubt; see the notes after the results.", "values": {"filled_shells": {"Pb 6s": {"electrons_per_atom": 2.0, "centre_eV": -6.94, "lower_mark_eV": -8.7, "upper_mark_eV": -1.5}, "Pb 6p": {"electrons_per_atom": 1.6, "centre_eV": null, "lower_mark_eV": null, "upper_mark_eV": -1.4}, "Mn 3d": {"electrons_per_atom": 5.3, "centre_eV": -3.86, "lower_mark_eV": -4.3, "upper_mark_eV": -1.7}, "I 5p": {"electrons_per_atom": 5.3, "centre_eV": -1.7, "lower_mark_eV": -3.7, "upper_mark_eV": -0.4}}, "shares_within_0.3_eV_of_the_valence_band_top_percent": {"I 5p": 90, "Pb 6s": 5, "Mn 3d": 4, "the rest": 1}, "shares_within_0.3_eV_of_the_conduction_band_bottom_percent": {"I 5p": 83, "Pb 6p": 8, "Mn 3d": 3, "the rest": 5}, "shares_of_the_highest_filled_state_percent": {"I 5p": 97, "Mn 3d": 2, "the rest": 1}, "shares_of_the_lowest_empty_state_percent": {"I 5p": 78, "Pb 6p": 13, "Mn 3d": 3, "the rest": 7}}, "structure": {"cell": {"a": 12.432, "b": 11.471, "c": 7.293, "beta": 109}, "sites": [["Pb", "2a", 0, 0, 0], ["Mn", "4i", 0.1934, 0, 0.6782], ["I", "4i", 0.2452, 0, 0.3451], ["I", "4i", 0.436, 0, 0.8001], ["I", "8j", 0.1061, 0.1895, 0.7873]], "relaxed_in": "r²SCAN+U+rVV10 (U = 1.7 eV on Mn)", "starting_structure": "a calculated one from the Alexandria database"}, "ground_state": {"method": "r²SCAN+U+rVV10", "program": "our DFT code", "energy_above_hull_meV_per_atom": 127, "magnetic_order": "antiferromagnetic"}, "notes_on_the_results": {"notes": ["Part of Pb 6p lies far down, among the s bands, which pull its lower mark down to −11.6 eV, and can pull its centre too, which comes out at −3.33 eV, so neither is given as a value.", "The remaining notes are on the crystal's structure and ground state.", "The ground state's band edges weren't searched for again with spin–orbit coupling, so its gap with that may be too wide."]}, "run_times": {"this_property": ["Our DFT code, r²SCAN+U+rVV10 single point with density of states (22 atoms, 4×4×4 k-mesh, 7×7×7 k-mesh for the density of states, spin-polarised): 5.0 min on 16 vCPUs (Intel Xeon)."]}}